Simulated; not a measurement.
{"formula": "BaAgAuS2", "space_group": "Cmme", "property": "lattice thermal conductivity", "of": {"temperature_K": 300}, "method": {"name": "the phonons' Boltzmann equation with three-phonon, four-phonon and isotope scattering, and wave-like tunnelling between branches, on forces from r²SCAN", "program": "The DFT code, phono3py 4.13 and FourPhonon 1.3, with our own scripts for the force constants", "known_error": "In our tests near 300 K, some in PBEsol, crystals that were too anharmonic for this method or had imaginary modes came out at 0.3 to 4 times the measured value."}, "notes": ["The crystal is taken as perfectly ordered, and any mixing of its elements on one kind of site, as in a solid solution, would usually lower the conductivity, and greatly if their masses differ widely.", "Wavevectors q are in the reciprocal axes of the conventional cell. After ≡ comes the shortest equivalent one.", "The values leave out spin–orbit coupling.", "The remaining notes are on the crystal's structure and ground state.", "r²SCAN puts Cu's and Ag's filled d levels too high, so such a compound's gap is typically 0.6 to 1.1 eV too narrow, and can close."], "caution": "Some of these results are doubtful; see the notes after them.", "structure": {"cell": {"a": 6.034, "b": 14.048, "c": 5.514}, "sites": [["Ag", "4a", 0.25, 0, 0], ["Ba", "4g", 0, 0.25, 0.2545], ["Au", "4d", 0, 0, 0.5], ["S", "8m", 0, 0.1326, 0.7581]], "relaxed_in": "r²SCAN", "starting_structure": "a calculated one from the Alexandria database"}, "values": {"conductivity_W_per_m_K": null}, "ground_state": {"method": "r²SCAN", "program": "dft", "energy_above_hull_meV_per_atom": 37, "magnetic_order": "none"}, "notes_on_the_results": {"notes": ["The conductivity isn't settled, since at 300 K the calculated widths of its phonons are on average 12.9% of their frequencies, and we trust this perturbation theory only up to 8%. Without four-phonon scattering, whose calculated rates are unsure once they are so high, the mean width would be 8.0%. The fitted force constants give no imaginary phonon.", "The solution itself came to 0.57 W/(m K), as a mean over directions. That and the figures below may be far off, and count as no values. In our tests, crystals that were too anharmonic mostly came out at 0.4 to 0.9 times their measured conductivities, but CuI at 4 times. The force constants were fitted to the forces in 128 randomly displaced supercells, with Born charges found by perturbation theory with r²SCAN.", "By direction, the solution came to 0.56 W/(m K) along a, 0.51 along b and 0.65 along c.", "The heat capacity is 1.70 MJ/(m³ K). In displacements as large as classical thermal motion's, the cubic forces are 26% of the harmonic ones. The strongest bonds set that figure, which says little of a loosely held atom. Over all the modes, most of which carry little heat, the phonons' widths are on average 12.9% of their frequencies, and would be 8.0% without four-phonon scattering. Four-phonon collisions make 29% of the scattering of those that carry the heat.", "Half of the heat is carried by phonons below 34 cm⁻¹, and nine tenths below 146, in a spectrum that reaches 351 and whose widest gap runs from 221 to 303. Half is carried by free paths of over 2.0 nm, in modes that hold 2.4% of the heat capacity. Half is carried by phonons that are faster than 1.5 km/s, and half by those that live longer than 1.7 ps. These medians follow whichever modes still carry the heat, so more scattering can raise them.", "By frequency, in steps of 20 cm⁻¹ from zero, the shares of the heat are 28, 26, 9, 12, 7, 4, 4, 4, 2 and 1%, with 4% above 200. By branch, counted from the lowest at each wavevector, the first 6 carry 19, 18, 17, 3, 1 and 1%, and the other 24 together 41%.", "These are the 8 modes with the largest shares of the heat on this mesh of 990 wavevectors, each with its number of equivalent wavevectors, its frequency, speed and lifetime, and their joint share: branch 3 at q = (0, 1/5, 0), ×2, 18 cm⁻¹, 3.8 km/s, 20 ps, 3.9%; branch 3 at q = (0, 0, 1/11), ×2, 19 cm⁻¹, 3.3 km/s, 13 ps, 2.3%; branch 3 at q = (1/9, 0, 0), ×2, 19 cm⁻¹, 3.0 km/s, 11 ps, 1.9%; branch 3 at q = (0, 1/5, 1/11), ×4, 26 cm⁻¹, 3.2 km/s, 5.8 ps, 1.7%; branch 2 at q = (1/9, 0, 0), ×2, 12 cm⁻¹, 1.8 km/s, 26 ps, 1.7%; branch 3 at q = (1/9, 1/5, 0), ×4, 22 cm⁻¹, 2.7 km/s, 7.1 ps, 1.6%; branch 2 at q = (1/9, 1/5, 0), ×4, 15 cm⁻¹, 1.9 km/s, 14 ps, 1.6%; branch 2 at q = (1/9, 1/5, 1/11), ×8, 18 cm⁻¹, 1.8 km/s, 9.0 ps, 1.6%. The modes nearest Γ also stand for the longer waves that the mesh misses, so their shares, and those of the lowest frequencies, depend on the mesh. The four-phonon rates are sampled at random, so the lifetime and share of a mode that is scattered mostly that way can be far off.", "It would be 36% higher without four-phonon scattering, the same with one isotope of each element, and the same by relaxation times. Tunnelling between modes gives 33% of it, or 0.19 W/(m K), which is left out of the shares of the heat above. Our own correction for the longest sound waves, which phono3py's mesh samples poorly, gives 7% of the conductivity. In grains of 100 nm, whose walls scatter every phonon, it is 0.53 W/(m K), or 93% as much. That includes 0.19 W/(m K) of tunnelling, which was calculated again with the walls' scattering added to the modes' widths. Of the heat in those grains, tunnelling aside, half is carried below 41 cm⁻¹ and nine tenths below 149, and the lowest three branches carry 49%. With tunnelling, the conductivity within such a grain is 0.53 W/(m K) along a, 0.46 along b and 0.60 along c. Tunnelling isn't calculated again for the mean values without four-phonon scattering and with one isotope of each element, but is held at 0.19 W/(m K).", "By the fitted force constants, the lowest optical mode at Γ is 36 cm⁻¹, moving the atoms mostly along a, with 69% of its kinetic energy on Ba and 25% on Au; and the lowest mode of the waves that double the cell, at the zone-boundary point q = (1, 0, 0) ≡ (0, 1, 0), is 20 cm⁻¹, with 55% of its kinetic energy on Au, 25% on Ba and 20% on S. Under 40 cm⁻¹ the fit can be off by tens of cm⁻¹, and can hide a weak instability. A mode can be low because its atoms are heavy, so these shares needn't show which atom is held most loosely.", "At 300 K its phonons are strongly damped. Heat then also shifts their frequencies, which is left out, and can change the value by a third or more.", "A separate calculation of its harmonic spectrum, by frozen waves, found no imaginary mode at its own wavevectors."]}, "run_times": {"this_property": ["Drawing of randomly displaced supercells: 1 s on 4 vCPUs (AMD EPYC).", "r²SCAN single point, 94 runs: from 6 s (40 atoms, 2×2×2 k-mesh) to 43 s (40 atoms, 12 k-points) on 16 vCPUs, summing to 21 min.", "r²SCAN single point, 38 runs: from 10 s (30 atoms, 2×2×2 k-mesh) to 48 s (30 atoms, 12 k-points) on 4 vCPUs, summing to 10 min.", "r²SCAN DFPT permittivity and Born charges with their ground state (10 atoms, 90 k-points, further k-points of its own for the field's response): 36 s on 16 vCPUs (AMD EPYC).", "phono3py and FourPhonon, phonon Boltzmann transport with three-phonon scattering and randomly sampled four-phonon processes, after a fit of force constants to given forces (10 atoms, 990 three-phonon q-points): 4.1 min on 16 vCPUs (Intel Xeon).", "Together these used 7.4 vCPU-hours."]}}